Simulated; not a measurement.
{"formula": "MgP3O9", "space_group": "Cc", "property": "relaxed structure and formation energy", "method": {"name": "r²SCAN", "program": "dft", "known_error": "On oxides and halides in our tests, it missed measured formation enthalpies by 0.07 eV per atom and volumes by 1% on average. Its competing phases and elements may have used any of our builds. Put on one zero, their energies agreed within 0.13 meV per atom in nine of ten, but about one magnetic run in fifty ended in another state."}, "notes": ["A learned potential took the relaxation's first steps, and DFT finished it. No distortion of lower symmetry was looked for, except any that an order of spins or orbitals brings, so the crystal may be unstable against one.", "The hull is built from a list of measured and predicted phases of these elements, in the same method. Most of those were relaxed by a learned potential and then loosely by DFT, which in a few left the potential's cell as it was.", "A label such as P1 counts that element's sites, in the structure's order.", "The formation energy is relative to hcp Mg, black P (measured enthalpies usually start from red P or else from white P, which lies higher) and O₂ molecules.", "Our list of phases has no other structure of this formula, so none was compared.", "r²SCAN can choose the wrong magnetic order, or give one to a crystal that really has none."], "caution": "Some of these results are doubtful; see the notes after them.", "structure": {"cell": {"a": 13.363, "b": 6.677, "c": 9.548, "beta": 129.13}, "sites": [["Mg", "4a", 0, 0.2237, 0], ["P", "4a", 0.138, 0.4147, 0.8259], ["P", "4a", 0.2653, 0.0817, 0.7783], ["P", "4a", 0.3607, 0.4034, 0.6723], ["O", "4a", 0.0462, 0.3297, 0.8459], ["O", "4a", 0.0825, 0.4941, 0.1444], ["O", "4a", 0.1456, 0.0146, 0.1213], ["O", "4a", 0.2257, 0.4183, 0.4703], ["O", "4a", 0.2426, 0.2501, 0.8723], ["O", "4a", 0.3408, 0.1855, 0.7232], ["O", "4a", 0.3558, 0.0696, 0.424], ["O", "4a", 0.3629, 0.4448, 0.2875], ["O", "4a", 0.4684, 0.3861, 0.6674]], "relaxed_in": "r²SCAN", "before_relaxation": {"source": "a calculated one from the Alexandria database", "space_group": "Cc", "cell": {"a": 13.714, "b": 6.708, "c": 9.762, "beta": 127.74}, "sites": [["Mg", "4a", 0, 0.2333, 0], ["P", "4a", 0.1417, 0.4082, 0.8281], ["P", "4a", 0.2602, 0.0694, 0.771], ["P", "4a", 0.3569, 0.3992, 0.67], ["O", "4a", 0.0489, 0.3281, 0.8464], ["O", "4a", 0.0947, 0.4863, 0.1612], ["O", "4a", 0.1433, 0.0272, 0.1238], ["O", "4a", 0.2289, 0.4396, 0.4817], ["O", "4a", 0.238, 0.2366, 0.8667], ["O", "4a", 0.3238, 0.1825, 0.7013], ["O", "4a", 0.3548, 0.0716, 0.4104], ["O", "4a", 0.374, 0.4557, 0.2994], ["O", "4a", 0.4584, 0.3758, 0.656]]}}, "values": {"formation_energy_eV_per_atom": -2.277, "energy_above_hull_meV_per_atom": 100, "cohesive_energy_eV_per_atom": 5.16, "band_gap_eV": 0.5, "gap_is_direct": false, "least_direct_gap_eV": 0.54, "density_g_per_cm3": 2.63, "volume_Å3_per_atom": 12.71, "magnetic_order": "ferromagnetic", "kind_of_order_is_decided_in_this_method": false, "net_moment_μB_per_formula_unit": 1.0, "dimensions_of_bonding": 3, "is_polar": true, "nearest_neighbours_Å": {"P–O": 1.47, "Mg–O": 2.01}, "neighbours": {"Mg": "6 O at 2.01 to 2.11 Å [MgO₆ octahedron, angles 69 to 107°]", "P1, P2 and P3": "4 O at 1.47 to 1.61 Å", "O1, O2, O3, O7, O8 and O9": "1 P at 1.47 to 1.52 Å and 1 Mg at 2.01 to 2.11 Å", "O4, O5 and O6": "2 P at 1.56 to 1.61 Å (138 to 141° apart)"}, "lowest_mixture_of_other_formulas": [{"formula": "MgP4O11", "space_group": "P2_1/c", "share_of_atoms": 0.615, "formation_energy_eV_per_atom": -2.403, "structure_is_from": "the Materials Project"}, {"formula": "MgP2O6", "space_group": "C2/c", "share_of_atoms": 0.346, "formation_energy_eV_per_atom": -2.593, "structure_is_from": "the Materials Project"}, {"formula": "O2", "space_group": "C2/m", "share_of_atoms": 0.038, "formation_energy_eV_per_atom": -0.028, "structure_is_from": "the Materials Project"}], "energy_above_that_mixture_meV_per_atom": 100}, "notes_on_the_results": {"notes": ["Through its 6 O, Mg shares corners with 6 P. Through its 4 O, each P shares corners with 2 Mg and 2 P (P–O–P 138 to 141°).", "The magnetic order is undecided, since the lowest states are too close to rank with confidence.", "The gap depends on the order: in r²SCAN and on the same k-points, another state, with opposed spins and no net moment, has a gap that is 0.05 eV wider.", "The band gap is indirect, from a point near k = (0.06, 0, −0.41) to the zone-boundary point k = (1, 0, 0). Both edges of the gap belong to the minority spin. The least direct gap within one spin lies at a point near k = (0.33, 0, −0.56). Here k is in the reciprocal axes of the conventional cell.", "Where a spin is spread over several atoms, as here, the gap in r²SCAN was typically about half of HSE06's in our tests."]}, "run_times": {"relaxation_and_ground_state": ["The learned potential PET-MAD, first guess at the structure, which DFT may not use (26 atoms): 14 s on 4 vCPUs (AMD EPYC).", "r²SCAN single point, 22 runs: from 10 s (26 atoms, 45 k-points, spin-polarised, light settings) to 4.1 min (52 atoms, 180 k-points, spin-polarised) on 16 vCPUs (AMD EPYC), summing to 16 min.", "r²SCAN single point (26 atoms, 45 k-points, light settings): 15 s on 4 vCPUs (AMD EPYC).", "r²SCAN relaxation, 3 runs (26 atoms): from 17 s (120 k-points, 2 steps) to 65 s (120 k-points, spin-polarised, 10 steps) on 16 vCPUs (AMD EPYC), summing to 1.7 min.", "r²SCAN single point with band energies, 2 runs (26 atoms, 360 k-points, spin-polarised): 68 s (bands at 35 k-points) and 1.7 min (bands at 108 k-points) on 16 vCPUs (AMD EPYC).", "Together these used 5.4 vCPU-hours."]}}